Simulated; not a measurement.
{"formula": "Rb3H6TeO6Cl3", "space_group": "R-3c", "property": "relaxed structure and formation energy", "method": {"name": "r²SCAN", "program": "dft", "known_error": "On oxides and halides in our tests, it missed measured formation enthalpies by 0.07 eV per atom and volumes by 1% on average. Its competing phases and elements may have used one too. Put on one zero, their energies agreed within 0.13 meV per atom in nine of ten, but about one magnetic run in fifty ended in another state."}, "notes": ["A learned potential took the relaxation's first steps, and DFT finished it. No distortion of lower symmetry was looked for, except any that an order of spins or orbitals brings, so the crystal may be unstable against one.", "The values with spin–orbit coupling rest on a further run, with no atom moved. All the others leave it out.", "The hull is built from a list of measured and predicted phases of these elements, in the same method. Most of those were relaxed by a learned potential and then loosely by DFT, which in a few left the potential's cell as it was.", "The formation energy leaves out zero-point energy, which matters with so much hydrogen.", "Our list of phases has no other structure of this formula, so none was compared.", "The gap in r²SCAN is typically 20 to 30% too narrow, by our tests."], "values": {"formation_energy_eV_per_atom": -1.41, "energy_above_hull_meV_per_atom": 0, "cohesive_energy_eV_per_atom": 3.49, "band_gap_eV": 4.33, "gap_is_direct": false, "least_direct_gap_eV": 4.37, "density_g_per_cm3": 3.03, "volume_Å3_per_atom": 17.09, "magnetic_order": "none", "formation_energy_with_spin_orbit_eV_per_atom": -1.406, "band_gap_with_spin_orbit_eV": 4.32, "least_direct_gap_with_spin_orbit_eV": 4.35, "dimensions_of_bonding": 3, "is_polar": false, "nearest_neighbours_Å": {"H–O": 0.98, "Te–O": 1.93, "H–Cl": 2.15, "Rb–O": 3.01}, "neighbours": {"Rb": "4 O (2 at 3.01 and 2 at 3.54 Å) and 5 Cl (1 at 3.20, 2 at 3.22 and 2 at 3.87 Å)", "H": "1 O at 0.98 Å, facing 1 Cl at 2.15 Å (O–H···Cl 168°)", "Te": "6 O at 1.93 Å [TeO₆ octahedron]", "Cl": "2 H at 2.15 Å (bonded to other atoms) and 5 Rb (1 at 3.20, 2 at 3.22 and 2 at 3.87 Å)", "O": "1 H at 0.98 Å, 1 Te at 1.93 Å and 2 Rb at 3.01 and 3.54 Å"}, "lowest_mixture_of_other_formulas": [{"formula": "H6TeO6", "space_group": "P2_1/c", "share_of_atoms": 0.684, "formation_energy_eV_per_atom": -1.032, "structure_is_from": "the Materials Project"}, {"formula": "RbCl", "space_group": "Fm-3m", "share_of_atoms": 0.316, "formation_energy_eV_per_atom": -2.225, "structure_is_from": "the Materials Project"}], "energy_above_that_mixture_meV_per_atom": -1}, "structure": {"cell": {"a": 14.614, "c": 10.533}, "sites": [["Rb", "18e", 0.4539, 0, 0.25], ["H", "36f", 0.0599, 0.1459, 0.3469], ["Te", "6b", 0, 0, 0], ["Cl", "18e", 0.2349, 0, 0.25], ["O", "36f", 0.022, 0.1197, 0.8995]], "relaxed_in": "r²SCAN", "before_relaxation": {"source": "a calculated one from the Materials Project", "space_group": "R-3c", "cell": {"a": 14.814, "c": 10.663}, "sites": [["Rb", "18e", 0.4543, 0, 0.25], ["H", "36f", 0.059, 0.1423, 0.3437], ["Te", "6b", 0, 0, 0], ["Cl", "18e", 0.2326, 0, 0.25], ["O", "36f", 0.0211, 0.1193, 0.8991]]}}, "notes_on_the_results": {"notes": ["The formation energy is relative to bcc Rb, H₂ molecules, trigonal Te, Cl₂ molecules and O₂ molecules.", "The relaxed crystal is itself among the listed phases, one from the Materials Project, and the Materials Project or the COD lists a sample in its space group.", "No moments survive from a start with parallel spins.", "The band gap is indirect, from the zone-boundary point k = (0.5, 0.5, 0) to Γ. The least direct gap lies at Γ. Here k is in the reciprocal axes of the conventional cell."]}, "run_times": {"relaxation_and_ground_state": ["The learned potential PET-MAD, first guess at the structure, which DFT may not use (38 atoms): 19 s on 4 vCPUs (AMD EPYC).", "r²SCAN single point, 2 runs (38 atoms): 9 s (4×4×4 k-mesh) and 14 s (3×3×3 k-mesh, spin-polarised) on 16 vCPUs (AMD EPYC).", "r²SCAN single point (38 atoms, 3×3×3 k-mesh): 17 s on 4 vCPUs (AMD EPYC).", "r²SCAN relaxation (38 atoms, 3×3×3 k-mesh, 4 steps): 12 s on 16 vCPUs (AMD EPYC).", "r²SCAN single point with band energies, 2 runs (38 atoms, 3×3×3 k-mesh): 14 s (bands at 31 k-points) and 15 s (bands at 22 k-points) on 16 vCPUs (AMD EPYC).", "r²SCAN+SOC single point with band energies (38 atoms, 3×3×3 k-mesh, bands at 11 k-points): 29 s on 16 vCPUs (AMD EPYC).", "Together these used 27 vCPU-minutes."]}}